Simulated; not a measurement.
{"formula": "CsSnI3", "space_group": "Pnma", "property": "band gap under pressure", "method": {"name": "r²SCAN+rVV10, from cells of slightly less and more volume with the shape and atoms relaxed, at 0 K", "program": "dft", "known_error": "In our tests of r²SCAN on nine mostly stiff crystals without moments, the gap's dE/d ln V was on average 1.0 eV from the measured one and its dE/dP 7 meV per GPa, though a soft crystal's error per GPa can be many times that."}, "notes": ["The slopes leave out spin–orbit coupling, which can change them.", "The remaining notes are on the crystal's structure and ground state.", "The gap of a halide in r²SCAN+rVV10 is typically 25 to 35% too narrow, by our tests.", "With spin–orbit coupling a gap in r²SCAN+rVV10 is usually too narrow, so it needn't be nearer the real one than the gap without."], "caution": "Some of these results are doubtful; see the notes after them.", "structure": {"cell": {"a": 10.393, "b": 4.711, "c": 17.707}, "sites": [["Cs", "4c", 0.0856, 0.25, 0.1694], ["Sn", "4c", 0.3442, 0.25, 0.9383], ["I", "4c", 0.204, 0.25, 0.791], ["I", "4c", 0.3349, 0.25, 0.4993], ["I", "4c", 0.4678, 0.25, 0.1183]], "relaxed_in": "r²SCAN+rVV10", "starting_structure": "a measured one from the Crystallography Open Database"}, "values": {"gap_slope_with_pressure_meV_per_GPa": -36.2, "gap_slope_with_log_volume_eV": 0.58, "least_direct_gap_slope_with_log_volume_eV": 0.84, "hydrostatic_bulk_modulus_GPa": 16.1}, "ground_state": {"method": "r²SCAN+rVV10", "program": "dft", "energy_above_hull_meV_per_atom": 0, "band_gap_eV": 2.3, "band_gap_with_spin_orbit_eV": 2.15, "magnetic_order": "none"}, "notes_on_the_results": {"notes": ["With 2% less and more volume (steps of 0.02 in ln V), and the shape and atoms relaxed, the pressure changes by +0.34 and −0.30 GPa, which is a bulk modulus of 16.1 GPa. Each 1% of volume changes a by 0.42%, b by 0.30% and c by 0.29%.", "The r²SCAN+rVV10 gap changes by −12 meV when squeezed and by +11 meV when stretched, so dE/d ln V is 0.58 eV and dE/dP is −36.2 meV per GPa.", "The least direct gap changes by −17 meV when squeezed and by +16 meV when stretched, so its dE/d ln V is 0.84 eV and its dE/dP is −52.1 meV per GPa.", "A slope of under 1 eV in the volume is within the method's error, so even its sign is unsure.", "The remaining notes are on the crystal's structure and ground state.", "The ground state's band edges weren't searched for again with spin–orbit coupling, so its gap with that may be too wide."]}, "run_times": {"this_property": ["r²SCAN+rVV10 relaxation in a fixed cell, 6 runs (20 atoms, 48 k-points): from 23 s (4 steps) to 77 s (5 steps) on 16 vCPUs, summing to 4.3 min.", "r²SCAN+rVV10 single point with band energies, 3 runs (20 atoms, 12 k-points): from 18 s (bands at 53 k-points) to 50 s (bands at 52 k-points) on 16 vCPUs, summing to 1.9 min.", "Together these used 98 vCPU-minutes."]}}